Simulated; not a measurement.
{"formula": "CeSi3N5", "space_group": "P2_12_12_1", "property": "orbital make-up of the electronic states", "method": {"name": "r²SCAN, with Löwdin's projections of the states", "program": "our DFT code", "known_error": "In our tests on 61 crystals, our DFT code and VASP agreed within 0.05 eV on a centre and 1 point on a share nine times in ten, but another choice of orbitals often changes a share by 10 to 60% of itself, and typically moves a centre by 0.1 eV, or by 0.3 for an early metal's d and 0.7 for a metal's p."}, "notes": ["Our DFT code projects the states on free atoms' orbitals, made orthogonal by Löwdin's method, and our own script averages over energy, so counts and shares are approximate.", "A shell's centre is the mean energy of the middle 80% of its filled states, over all its element's atoms, and its marks are the means around their 10% and 90% points. Its count includes its share of the bonds, so a formally empty shell has one too.", "What a shell has below the lowest energy that is counted, as in the 2s bands of N, O and F, is left out, so its count can be short.", "Energies are from the valence-band top, and states are counted down to −12 eV. A shell may have gaps between its marks, so its centre is a mean and needn't be a level. Weight in a distant band can pull a mark far out, and the centre too.", "The shares of the highest filled and the lowest empty state are means over any states that are degenerate with them. Those within 0.3 eV can differ, since a flatter band nearby can outweigh that state.", "The rest of the states lies in shells that aren't named, such as most elements' outer s, or in no orbital, as between the atoms. Most metals' empty p shells aren't projected on, so their neighbours' counts and shares take in part of that weight.", "The d shell of Ce is wide enough to take in part of the neighbours' states, so its weight in the filled states can be too high.", "These states are calculated without spin–orbit coupling, which would split Ce 4f.", "The remaining notes are on the crystal's structure and ground state.", "r²SCAN leaves the 4f electron of trivalent Ce at the Fermi level, which can make an insulator a metal. A partly filled 4f shell has several states in r²SCAN, and a calculation can end in one that is up to 0.1 eV per atom above the lowest.", "r²SCAN can choose the wrong magnetic order, or give one to a crystal that really has none."], "caution": "The crystal's structure or ground state is in some doubt; see the notes after the results.", "values": {"filled_shells": {"Ce 5d": {"electrons_per_atom": 1.2, "centre_eV": -4.05, "lower_mark_eV": -7.2, "upper_mark_eV": -2.4}, "Ce 4f": {"electrons_per_atom": 1.2, "centre_eV": -0.3, "lower_mark_eV": -3.1, "upper_mark_eV": 0.0}, "Si 3p": {"electrons_per_atom": 1.1, "centre_eV": -6.6, "lower_mark_eV": -9.0, "upper_mark_eV": -3.9}, "N 2p": {"electrons_per_atom": 4.5, "centre_eV": -4.85, "lower_mark_eV": -8.8, "upper_mark_eV": -2.4}}, "shares_within_0.3_eV_of_the_valence_band_top_percent": {"Ce 4f": 98, "N 2p": 1, "Ce 5d": 1}, "shares_within_0.3_eV_of_the_conduction_band_bottom_percent": {"Ce 4f": 95, "Ce 5d": 2, "N 2p": 1, "Si 3p": 1, "the rest": 1}, "shares_of_the_highest_filled_state_percent": {"Ce 4f": 98, "N 2p": 1, "Ce 5d": 1}, "shares_of_the_lowest_empty_state_percent": {"Ce 4f": 96, "Ce 5d": 2, "Si 3p": 1, "N 2p": 1, "the rest": 1}, "other_spins_edge_below_the_valence_band_top_eV": 1.77, "other_spins_edge_above_the_conduction_band_bottom_eV": 0.77, "top_and_bottom_have_opposite_spins": false}, "structure": {"cell": {"a": 4.794, "b": 7.836, "c": 11.252}, "sites": [["Ce", "4a", 0.0005, 0.059, 0.1698], ["Si", "4a", 0.0128, 0.1621, 0.8395], ["Si", "4a", 0.018, 0.2933, 0.5832], ["Si", "4a", 0.0213, 0.4674, 0.0412], ["N", "4a", 0.044, 0.342, 0.921], ["N", "4a", 0.1644, 0.2065, 0.7057], ["N", "4a", 0.1699, 0.3902, 0.1678], ["N", "4a", 0.1825, 0.9819, 0.9073], ["N", "4a", 0.2009, 0.6504, 0.9905]], "relaxed_in": "r²SCAN", "starting_structure": "a calculated one from the Materials Project"}, "ground_state": {"method": "r²SCAN", "program": "our DFT code", "energy_above_hull_meV_per_atom": 0, "magnetic_order": "ferromagnetic", "kind_of_order_is_decided_in_this_method": false}, "notes_on_the_results": {"notes": ["The remaining notes are on the crystal's structure and ground state.", "The magnetic order is undecided, since the lowest states are too close to rank with confidence.", "Beside the open 4f shell of trivalent Ce, the gap in r²SCAN usually opens at the 4f levels, and one of this size was typically a third of HSE06's in our tests."]}, "run_times": {"this_property": ["Our DFT code, r²SCAN single point with density of states (36 atoms, 72 k-points, 420-point k-mesh for the density of states, spin-polarised): 7.0 min on 16 vCPUs (AMD EPYC)."]}}